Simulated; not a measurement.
{"formula": "C3H5NO2SZn", "space_group": "P2_12_12_1", "property": "refractive index and optical absorption", "method": {"name": "r²SCAN+rVV10 by independent particles, moved to HSE06's gap, without excitons, local fields, phonons or spin–orbit coupling", "program": "dft", "known_error": "In our tests on 54 crystals with direct gaps over 1.2 eV, it missed the refractive index measured below the gap by 3% on average, while Abbe numbers were about a quarter too high, and absorption near the edge was often only half the measured."}, "notes": ["The remaining notes are on the crystal's structure and ground state.", "The gap in r²SCAN+rVV10 is typically 20 to 30% too narrow, by our tests."], "values": {"refractive_index_at_long_wavelengths": 1.81, "electronic_permittivity": 3.28, "refractive_index_at_589_nm": 1.84, "refractive_index_at_589_nm_by_polarisation": {"along a": 1.86, "along b": 1.8, "along c": 1.86}, "birefringence_at_long_wavelengths": 0.053, "birefringence_at_589_nm": 0.056, "abbe_number": 43, "onset_of_direct_absorption_at_1_per_μm_eV": 5.69, "onset_above_band_gap_eV": 0.06, "onset_of_direct_absorption_at_10_per_μm_eV": 5.91, "direct_absorption_at_589_nm_per_μm": 0, "efficiency_of_an_ideal_solar_cell_0.5_μm_thick_by_direct_absorption_percent": 0.0}, "structure": {"cell": {"a": 5.931, "b": 8.739, "c": 9.35}, "sites": [["N", "4a", 0.1788, 0.2069, 0.24], ["H", "4a", 0.0204, 0.2256, 0.2774], ["H", "4a", 0.1342, 0.3672, 0.7242], ["H", "4a", 0.1936, 0.1933, 0.6341], ["H", "4a", 0.162, 0.8231, 0.9396], ["H", "4a", 0.1891, 0.0916, 0.2251], ["Zn", "4a", 0.2295, 0.3221, 0.0505], ["C", "4a", 0.0815, 0.2487, 0.7105], ["C", "4a", 0.1582, 0.7439, 0.8486], ["C", "4a", 0.2277, 0.5861, 0.9028], ["O", "4a", 0.0966, 0.5228, 0.9941], ["O", "4a", 0.094, 0.4706, 0.358], ["S", "4a", 0.1083, 0.1454, 0.88]], "relaxed_in": "r²SCAN+rVV10", "starting_structure": "a measured one from the Crystallography Open Database"}, "ground_state": {"method": "r²SCAN+rVV10", "program": "dft", "energy_above_hull_meV_per_atom": 161, "magnetic_order": "none"}, "notes_on_the_results": {"notes": ["Every transition is moved up by 1.00 eV, which makes the least direct gap 5.66 eV, as in HSE06. The band gap in HSE06 is 5.63 eV, and without phonons nothing is absorbed between the two.", "The transition across r²SCAN+rVV10's least direct gap, at Γ, is weak: its Kane energy 2|p|²/m is 0.35 eV, as a mean over polarisations (0.00 along a, 0.00 along b and 1.1 along c). The first transition at that point whose mean Kane energy is 1 eV or more lies 1.10 eV higher.", "Some polarisation reaches 1 per μm at 5.66 eV, and at 5.78 eV all of them do, a spread of 0.12 eV. By axis, it is first reached at 5.77 eV along a, 5.78 eV along b and 5.66 eV along c.", "Up to 13 eV, the mean ε₂, smoothed, has peaks of 4.9 at 7.9 eV and 3.9 at 10.2 eV.", "The onsets share the error of HSE06's gap. In our tests on crystals other than halides to which it gave 4 to 6 eV, HSE06 missed 14 measured band gaps by 0.4 eV on average, nearly always too narrow, and 28 edges of absorption by as much, either way."]}, "run_times": {"this_property": ["HSE06 single point with band energies (52 atoms, 18 k-points, bands at 7 k-points): 1.8 min on 16 vCPUs (AMD EPYC).", "r²SCAN+rVV10 single point with independent-particle optics, 2 runs (52 atoms, 54 k-points): 40 s (1 k-point for the optics, 83 empty bands) and 5.3 min (121 empty bands) on 16 vCPUs (AMD EPYC).", "Together these used 2.1 vCPU-hours."]}}